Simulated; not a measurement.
{"formula": "Cu2GaAlO4", "space_group": "P-3m1", "property": "point defect", "of": {"defect": "N on O's site", "site": ["O", "2d", "1/3", "2/3", 0.0905]}, "method": {"name": "DD-RSH-CAM supercell at one k-point, with the atoms held where r²SCAN left them after a search in PBEsol, and corrected for its size", "program": "VASP 6.6.1, with our DFT code for the band gap and the permittivities, and pydefect 0.10.1 for the correction", "known_error": "Four deep acceptors' levels were 0.4 to 1.2 eV deeper than measured."}, "notes": ["Charges from +1 to −1 were calculated, in a supercell of 96 atoms whose images lie 10.1 Å apart. There, at one mean-value k-point, away from Γ, VASP relaxed nine defect structures with PBEsol, and then, with r²SCAN, the best at each charge that the defect held. A relaxation stops, often at its first step in the second functional, once it is predicted to gain under 4 meV more in the first or 8 meV in the second, and that gain is counted. One that runs out of steps may have up to 50 meV left. The size correction (after Kumagai and Oba) uses a static permittivity of 6.8 to 10.7 by axis. Of two sites it is on the one that is lowest at a charge of −1, by 0.52 eV in PBEsol. Its other charges were started only there, and on another site its levels may differ.", "Only the nearest neighbours are listed, so longer bonds may be left out.", "The remaining notes are on the crystal's structure and ground state.", "r²SCAN binds monovalent Cu in oxides too weakly against divalent Cu and the metal, by about 0.1 eV for each Cu atom in our test against measurement. So it makes Cu₂O unstable against CuO and Cu, though the real one is stable.", "r²SCAN puts Cu's and Ag's filled d levels too high, so such a compound's gap is typically 0.8 to 1.5 eV too narrow, and can close."], "values": {"host_band_gap_eV": 3.69, "stable_charges": [0, -1], "further_charges_may_be_stable": true, "transition_levels": [{"charges": "0/-1", "above_valence_band_eV": 1.92, "below_conduction_band_eV": 1.77}]}, "structure": {"cell": {"a": 2.905, "c": 11.375}, "sites": [["Cu", "2d", "1/3", "2/3", 0.2534], ["Ga", "1a", 0, 0, 0], ["Al", "1b", 0, 0, 0.5], ["O", "2d", "1/3", "2/3", 0.0905], ["O", "2d", "1/3", "2/3", 0.4167]], "relaxed_in": "r²SCAN", "starting_structure": "a calculated one from the Open Quantum Materials Database"}, "ground_state": {"method": "r²SCAN", "program": "our DFT code", "energy_above_hull_meV_per_atom": 10, "magnetic_order": "none"}, "notes_on_the_results": {"notes": ["VASP then ran DD-RSH-CAM on three of the defect's structures and on the perfect cell, with the atoms held. Those are the states that were stable in r²SCAN or might become so, and the hybrid hasn't tested any other charge. The valence-band top is the perfect cell's highest level, moved by r²SCAN's step from its k-point to the true top, and the gap of 3.7 eV is DD-RSH-CAM's by our DFT code. DD-RSH-CAM's share of exact exchange falls from 100% at short range to 19% at long range, which is the inverse of the crystal's electronic permittivity, and is half way between at 0.3 Å. In our tests DD-RSH-CAM gives Cu₂O its measured gap, but makes those of CuCl, CuBr and CuI 0.5 to 0.8 eV too wide.", "As the Fermi level rises through the gap, the defect's charge goes from 0 to −1. (0/−1) lies 1.92 eV above the valence-band top and 1.77 eV below the conduction-band bottom. No positive state was found to be stable in the gap (but no starting structure put a second hole into the first one's distortion).", "Counting from the valence-band top, the study from r²SCAN's energies, in HSE06's gap of 2.9 eV, has (0/−1) at 0.70 eV. That puts (0/−1) 2.19 eV below HSE06's conduction-band bottom. That study's energy at a charge of 0 isn't plain r²SCAN's, whose self-interaction tends to spread a carrier. The trapped hole's energy is taken from its orbital, as calculated in the same structure without that carrier.", "At a charge of −1, it has 1 Cu at 1.81 Å and 3 Ga at 1.92 Å, where O had 1 Cu at 1.85 Å and 3 Ga at 1.97 Å. At a charge of 0, with one unpaired electron and 65% of the atoms' spin on four Cu, it has 1 Cu at 1.80 Å and 3 Ga at 1.93 Å, where O had 1 Cu at 1.85 Å and 3 Ga at 1.97 Å.", "With self-interaction taken out, the study in r²SCAN traps a hole 0.70 eV from the valence-band top, at a charge of 0. Methods can differ by half an eV or more on such a carrier, even on one structure."]}, "run_times": {"this_property": ["Our DFT code, r²SCAN DFPT permittivity and Born charges with their ground state (8 atoms, 225 k-points, further k-points of its own for the field's response): 12 s on 16 vCPUs (AMD EPYC).", "Our DFT code, RPA@r²SCAN dielectric matrix at one q-point with its ground state (8 atoms, 9 k-points, 746 empty bands, 150 eV screening cutoff): 8 s on 4 vCPUs (AMD EPYC).", "Our DFT code, DD-RSH-CAM single point (8 atoms, 128 k-points): 19 s on 16 vCPUs (AMD EPYC).", "Our DFT code, DD-RSH-CAM's screened stand-in single point with band energies (8 atoms, 128 k-points, bands at 3 k-points): 41 s on 16 vCPUs (AMD EPYC).", "Our DFT code, r²SCAN single point (8 atoms, 128 k-points): 5 s on 4 vCPUs (AMD EPYC).", "Our DFT code, HSE06 single point with band energies (8 atoms, 128 k-points, bands at 3 k-points): 24 s on 16 vCPUs (AMD EPYC).", "Our DFT code, r²SCAN single point with band energies (8 atoms, 300 k-points, bands at 4 k-points): 7 s on 4 vCPUs (AMD EPYC).", "Our DFT code, r²SCAN DFPT Γ-point phonons, permittivity and Born charges with their ground state (8 atoms, 225 k-points, further k-points of its own for the field's response): 20 s on 16 vCPUs (AMD EPYC).", "pydefect, finite-size charge corrections, 13 runs: 2 to 3 s each on 4 vCPUs (AMD EPYC), summing to 37 s.", "Its runs, timed or not, include those on the perfect crystal, and the semilocal search for the defect's structures."]}}